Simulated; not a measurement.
{"formula": "CoCO3", "space_group": "R-3c", "property": "the elastic constants, and the bulk, shear and Young's moduli", "method": {"name": "small strains, starting from the crystal as relaxed in LDA", "program": "our DFT code", "run_in": "LDA", "as_run": ["Our DFT code strained the relaxed crystal, in LDA."], "in_general": "The cell is strained slightly along each independent direction, its atoms are relaxed, and the elastic constants are read from the stresses, in the ground state's own method and magnetic order. The moduli are Hill's means for a dense polycrystal at 0 K. They say how a perfect crystal gives at first, and nothing of when it yields or breaks. Our DFT code, VASP or ABINIT gives the forces and stresses, and our own scripts fit the constants to them. Outside our DFT code they also relax the atoms, and they correct VASP's stress for its cutoff.", "caveats": ["The ground state's runs didn't search the filling of the open d or f shell, so a state of lower energy, perhaps with a gap, may have been missed."]}, "notes": ["Our DFT code strained the relaxed crystal, in LDA."], "structure": {"cell": {"a": 4.528, "c": 14.204}, "sites": [["Co", "6b", 0, 0, 0], ["C", "6a", 0, 0, 0.25], ["O", "18e", 0.2834, 0, 0.25]], "relaxed_in": "LDA", "starting_structure": "a measured one from the Crystallography Open Database"}, "values": {"bulk_modulus_in_GPa": null, "shear_modulus_in_GPa": null, "Young's_modulus_in_GPa": null}, "notes_on_the_results": {"notes": ["Stiffness: no result. A strained cell's electrons did not reach self-consistency."]}, "run_times": {"this_calculation": ["Our DFT code, LDA relaxation in a fixed cell for the elastic constants, 5 runs (20 atoms, 960 k-points, spin-polarised): from 52 s (3 steps) to 5.7 min (7 steps) on 16 vCPUs (AMD EPYC), summing to 12 min.", "Our DFT code, LDA relaxation in a fixed cell for the elastic constants, with its SCF unconverged, 4 runs (20 atoms, 960 k-points, spin-polarised, 3 steps): 5.8 to 12 min each on 16 vCPUs, summing to 33 min.", "Together these used 12 vCPU-hours."]}}